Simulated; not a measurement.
{"formula": "MnPt6Sn", "space_group": "P4/mmm", "property": "Bader charges", "method": {"name": "r²SCAN, with Bader's analysis of the density", "program": "our DFT code", "known_error": "In our tests on over 100 crystals, our DFT code's and VASP's mean charges of an element differed by 0.01 e in the median, and by about 0.3 e at most, in perchlorates, where our DFT code's match a calculation with all the electrons."}, "notes": ["Sites are numbered by element in the order of the structure's list, and are given only where an element's atoms differ by 0.05 e or more.", "A Bader charge is not an oxidation state: in a salt it's usually smaller, and in an alloy it also counts how the atoms share the space.", "Our own script averages the atoms' charges, and gives any maximum of the density on a bond between two like atoms of a non-metal or metalloid to those atoms.", "Electrons between the atoms, as in an electride, count as an atom's unless the density has a maximum there.", "The values leave out spin–orbit coupling.", "The remaining notes are on the crystal's structure and ground state.", "r²SCAN can give a metal moments that are too large, or that the real one lacks, and can choose the wrong order."], "structure": {"cell": {"a": 3.968, "c": 7.953}, "sites": [["Mn", "1a", 0, 0, 0], ["Pt", "1c", 0.5, 0.5, 0], ["Pt", "1d", 0.5, 0.5, 0.5], ["Pt", "4i", 0, 0.5, 0.242], ["Sn", "1b", 0, 0, 0.5]], "relaxed_in": "r²SCAN", "starting_structure": "a calculated one from the Alexandria database"}, "values": {"mean_charges_e": {"Mn": 1.13, "Pt": -0.39, "Sn": 1.24}, "charges_of_unlike_sites_e": {"Pt1": -0.32, "Pt2": -0.47, "Pt3": -0.39}, "mean_basin_volumes_Å3": {"Mn": 9.7, "Pt": 17.0, "Sn": 13.4}}, "ground_state": {"method": "r²SCAN", "program": "our DFT code", "energy_above_hull_meV_per_atom": 12, "magnetic_order": "ferromagnetic"}, "run_times": {"this_property": ["Our DFT code, r²SCAN single point with Bader charges (8 atoms, 784 k-points, spin-polarised): 95 s on 4 vCPUs (AMD EPYC)."]}}